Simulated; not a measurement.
{"formula": "CdZn3O4", "space_group": "Pmn2_1", "property": "point defect", "of": {"defect": "Zn vacancy", "site": ["Zn", "4b", 0.2486, 0.3361, 0.5005]}, "method": {"name": "r²SCAN supercell at one k-point, searched from several starting structures in PBEsol, corrected for its size, and set against HSE06's band edges", "program": "VASP 6.6.1, with our DFT code for the band edges and the permittivity, and pydefect 0.10.1 for the correction", "known_error": "This sort of defect wasn't checked systematically, but donors' levels deeper than 0.1 eV were 0.4 eV from measured ones on average, and anion vacancies' 0.6 eV, and localised holes were up to 0.8 eV too deep; formation energies were 0.5 eV off for Schottky and Frenkel pairs, nearly all in halides, and a like calculation of neutral oxygen vacancies was 0.8 eV off."}, "notes": ["At a charge of 0 or above, the vacancy's holes can bond the anions around it in many ways. So further starting structures brought those anions together, or moved one towards the empty site. The most promising new structures, if any, were also relaxed in r²SCAN, and count where it finds them clearly lower. A still lower one isn't ruled out.", "O₂ is taken as no richer than at 1000 K and 1 bar, and all else is at 0 K.", "Only the nearest neighbours are listed, so longer bonds may be left out.", "The remaining notes are on the crystal's structure and ground state.", "The gap of an oxide of Zn, Cd, In or tetravalent Sn in r²SCAN is often half the real one."], "caution": "Some of these results are doubtful; see the notes after them.", "values": {"host_band_gap_eV": 1.99, "stable_charges": [2, -1, -2], "transition_levels": [{"charges": "+2/-1", "above_valence_band_eV": null, "below_conduction_band_eV": null}, {"charges": "-1/-2", "above_valence_band_eV": 1.2, "below_conduction_band_eV": 0.78, "kind": "hole localised at the defect"}], "formation_energy_with_fermi_level_at_valence_band_top_eV": {"+2": 3.63, "+1": 4.34, "0": 4.86, "-1": 5.15, "-2": 6.36}, "formation_energy_with_fermi_level_in_mid_gap_eV": 4.16, "growth_for_these_energies": {"favours_the_defect": "most", "chemical_potentials_from_elements_at_0_K_eV": {"Zn": -2.17}, "in_equilibrium_with": ["the phases into which the crystal would decompose, in its place", "O₂ gas at 1000 K and 1 bar", "solid ZnO from the Materials Project"]}, "opposite_growth": {"chemical_potentials_from_elements_at_0_K_eV": {"Zn": -0.76}, "in_equilibrium_with": ["the phases into which the crystal would decompose, in its place", "elemental Cd", "solid CdO from the Materials Project", "solid ZnO from the Materials Project"], "adds_to_formation_energy_eV": 1.41}, "unpaired_electrons": {"+2": 0, "-1": 1, "-2": 0}, "capture_of_a_carrier": {"charge_before": -1, "captures": "electron", "zero_phonon_line_eV": 0.78, "relaxation_energy_eV": 0.53, "mean_phonon_energy_meV": 46, "huang_rhys_factor": 11.5, "classical_barrier_to_nonradiative_capture_eV": 0.03, "emission_peak_if_radiative_eV": null, "emission_width_at_300_K_eV": null}}, "structure": {"cell": {"a": 6.657, "b": 5.757, "c": 5.338}, "sites": [["Cd", "2a", 0, 0.1637, 0], ["Zn", "2a", 0, 0.8226, 0.4986], ["Zn", "4b", 0.2486, 0.3361, 0.5005], ["O", "2a", 0, 0.1585, 0.583], ["O", "2a", 0, 0.8025, 0.129], ["O", "4b", 0.2325, 0.6545, 0.6319]], "relaxed_in": "r²SCAN", "starting_structure": "a calculated one from the Alexandria database"}, "ground_state": {"method": "r²SCAN", "program": "our DFT code", "energy_above_hull_meV_per_atom": 25, "magnetic_order": "none"}, "notes_on_the_results": {"notes": ["Charges from +2 to −2 were calculated, in a supercell of 64 atoms whose images lie 10.3 Å apart. There, at one mean-value k-point, away from Γ, VASP relaxed 42 defect structures with PBEsol, and then, with r²SCAN, the best at each charge that the defect held. A relaxation stops, often at its first step in the second functional, once it is predicted to gain under 4 meV more in the first or 8 meV in the second, and that gain is counted. One that runs out of steps may have up to 50 meV left. The size correction (after Kumagai and Oba) uses a static permittivity of 9.7 to 10.6 by axis. Of two sites it is on the one that is lowest at a charge of −2, by 0.20 eV in PBEsol. Its other charges were started only there, and on another site its levels may differ.", "Aligned by the mean electrostatic potential, HSE06's valence-band top lies 0.86 eV below r²SCAN's, and its conduction-band bottom 0.34 eV above r²SCAN's, whose gap is 0.78 eV with the supercell's settings. Unless it is said below, a deep level stays put while those edges move, so its depth changes by that edge's shift.", "The level (+2/−1) isn't settled, since if the localised hole comes out too deep, it comes out too near the valence band. The crossing (+2/−2) doesn't depend on that, and lies 0.68 eV above the valence-band top. At the level (−1/−2) the hole is localised on a single O (one with 1 Cd and 2 Zn neighbours). Its energy is taken from the orbital that it empties, in the distorted cell with that orbital filled, since r²SCAN would spread it out, and moves with the valence-band top from r²SCAN to HSE06.", "At a charge of −2, its 4 nearest O (at first 1.97 to 1.99 Å away) move about 0.25 Å outwards. At a charge of +2, one O atom nearby moves 1.9 Å, into the empty site, and then has 2 O at 1.45 to 1.52 Å. At a charge of −1 the defect has the localised hole. 67% of its orbital is on one O. The O's 2 bonds to Zn, of 1.88 Å, lengthen by 0.05 Å, and its bond to Cd, of 2.10 Å, lengthens by 0.09 Å.", "At a charge of 0 it or the atoms near it can rearrange, but the best such structure that was found misses being stable by 0.21 eV where it comes nearest: one O atom nearby moves 1.2 Å, and then has 1 O at 1.53 Å.", "These energies put the crystal 25 meV per atom above its competing phases of other formulas, which is within the functional's error, so it is taken as level with them, which narrows the chemical potentials' range or fixes them.", "At a charge of −1 the defect can capture an electron from the conduction-band bottom, which frees 0.78 eV. The atoms then move, by 2.3 amu^½ Å in mass-weighted distance, and give 0.53 eV to phonons, so the emission peaks at 0.25 eV. Of that relaxation, 0.23 eV is the correction for the cell's size, mostly for the ions' polarisation beyond it. The motion and its forces are only those within the cell. By the forces that set off that motion, the phonons' mean energy is 46 meV, and so the Huang–Rhys factor is 12. That makes the band 0.37 eV wide at half its height in the cold, and 0.44 eV at 300 K. The two states' parabolas cross 0.03 eV up, which is the classical barrier to capture without light. Any error in HSE06's gap passes into these energies. Stiff modes rule the phonons' mean energy, so the Huang–Rhys factor is a lower bound. By these energies so much of what the capture frees goes to phonons that it would hardly give light, so its peak and width are only for information. In our tests in GaN, this method's emission peaks were 0.15 to 0.9 eV too low.", "These numbers aren't settled, and are only for information. Counted from the valence-band top, the runs put the level (+2/−1) at 0.51 eV.", "The remaining notes are on the crystal's structure and ground state.", "Learned potentials relaxed some other structures of this formula and put them higher, and DFT didn't calculate them, so one may still be lower."]}, "run_times": {"this_property": ["Our DFT code, r²SCAN single point (16 atoms, 48 k-points): 13 s on 4 vCPUs (Intel Xeon).", "Our DFT code, HSE06 single point (16 atoms, 90 k-points): 2.0 min on 16 vCPUs (Intel Xeon).", "Our DFT code, r²SCAN single point with band energies (16 atoms, 108 k-points, bands at 4 k-points): 26 s on 4 vCPUs (Intel Xeon).", "Our DFT code, r²SCAN DFPT Γ-point phonons, permittivity and Born charges with their ground state (16 atoms, 200 k-points, 990-point k-mesh for the density and further k-points of its own for the field's response): 4.9 min on 16 vCPUs (AMD EPYC).", "pydefect, finite-size charge corrections, 42 runs: 1 to 3 s each on 4 vCPUs, summing to 81 s.", "Its runs, timed or not, include those on the perfect crystal, and any on an element, but not those behind its hull of competing phases."]}}